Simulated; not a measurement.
{"molecule": "TiF4(NCMe)", "what": "How (acetonitrile)tetrafluorotitanium ionises, takes up an electron and breaks into ions, in the gas", "formula": "C2H3F4NTi", "ligands": {"NCMe": "acetonitrile"}, "about": "Each species is calculated as one molecule in vacuum, in its lowest form found. Molecules are chosen to fill series, and some have never been made.", "series": ["The ions of MF4(NCMe), in the gas", "The ions of TiF4L (L neutral), in the gas", "Ions by the loss of F from MF4(NCMe), in the gas", "Ions by the loss of F from TiF4L (L neutral), in the gas", "Ions by the loss of NCMe from MF4(NCMe), in the gas", "Ions by the loss of L from TiF4L (L neutral), in the gas"], "method": {"program": "PySCF 2.15.1, with density fitting. Our own code converges most of its orbitals, by direct minimisation, moves the atoms, and does some of its sums in a faster order.", "structures": "Relaxed in ωB97X-D3(BJ) and def2-TZVP (def2-SVP on C and H past 12 atoms), with core potentials beyond Kr, and with diffuse s and p functions for an anion. Differences of its forces gave the harmonic vibrations. Hirshfeld's charges and spins rest on spherical, spin-restricted Hartree–Fock atoms in their ground configurations, with fractional fillings.", "search": "A neutral's shapes, conformers and spins were searched with the learned potential OrbMol-v2, and then with DFT. Each ion was relaxed in its likely spins, first in def2-SVP, from the neutral's structure, from forms that the potential proposed and, with up to 8 atoms, from stretched and bent ones. It's the lowest form that any start reached, even if its bonds changed. Other isomers weren't searched for, and may lie lower. Anions were also given a start with an acetonitrile bound side-on. DFT then also relaxed TiF3(NCMe)⁻ from the potential's forms with an acetonitrile split into CH3 and CN on the metal. No neutral had such a start, so an affinity to one of those forms includes the energy of its change of bonds. Whatever its spin, such a further form is given only if, with the shared terms, it's over 0.05 eV below the first in ωB97M-V, and below it in another functional too.", "energies": "Differences of single points on those structures, with all electrons and scalar relativity (X2C), in x2c-TZVPPall with diffuse s, p and d functions (on H, x2c-TZVPall with a diffuse s). Each electronic state is the lowest found in ωB97X-D3(BJ), and the other methods start from it. Open shells are unrestricted, and so is a singlet where that was found to lower it. The main method is ωB97M-V, whose VV10 term is added after convergence, and B2GP-PLYP is a double hybrid. Each species has the spin that is lowest in ωB97M-V, unless all three other functionals put another lower. PBE0, and r²SCAN more so, tend to spread a hole or an extra electron too widely, which makes such ions too stable. An anion counts only if it holds its electron, in ωB97M-V and at its own structure, since the energy of one that doesn't depends on the basis.", "CCSD(T)": "On BHandHLYP's determinant of the same state, in x2c-QZVPPall with diffuse s to f functions (on H, x2c-TZVPPall with diffuse s and p). The empty orbitals are cut to the natural ones with fillings over about 10⁻⁴, and MP2 adds the rest. The valence is correlated, with the outer core of groups 1 to 12 and the filled d shell of groups 13 and 14. It isn't extrapolated to a complete basis.", "shared_terms": "Every method's value includes the same spin–orbit shift, from two-component X2C with Boettger's screening, in a split-valence basis, with 30% exact and 70% non-collinear Slater exchange, whose spin part is scaled where a transition metal's spin would otherwise change. In tests that scaling itself lowered a state by up to 0.14 eV (2% of an ionisation energy), and which states had it isn't recorded. The shift can also miss much of a degenerate level's lowering, which matters most in small radicals of heavy metals. Adiabatic values and thresholds are for 0 K, with the same unscaled zero-point energies. Vertical ones have none. An affinity is positive where the anion lies below the neutral.", "neutrals_whose_search_was_refined_in_PBE0-D3(BJ)_in_dft": ["TiF4(NCMe)", "TiF4", "MeCN"]}, "checks_against_measurements": ["On 24 measured vertical ionisation energies of transition metals' compounds (d⁰ and d¹⁰ halides and oxides, metallocenes and two carbonyls), ωB97M-V is off by a mean of 0.22 eV (2.3%), which passes the limit of 5% that was set beforehand, as do its trends. It had no case like this one, so this counts as unchecked.", "On 23 measured adiabatic ionisation energies of transition metals' compounds (small oxides, carbonyls, Cp compounds and three monofluorides), ωB97M-V is off by a mean of 0.22 eV (2.9%), which passes the limit of 5% that was set beforehand, as do its trends. It had no case like this one, so this counts as unchecked.", "On 36 measured adiabatic electron affinities of transition metals' compounds (mostly oxides and carbonyls, with only two halides), ωB97M-V is off by a mean of 0.20 eV (9.8%), which passes the limit of 12% that was set beforehand, as do its trends. It had no case like this one, so this counts as unchecked.", "On 14 measured vertical detachment energies (two thirds of them of metal halides' closed-shell anions), ωB97M-V is off by a mean of 0.13 eV (2.7%), but that is too few to judge. It gave no value for 1 more. Its mean signed error is -2.0%, and its largest is 0.22 eV. Its differences between related molecules are 17% off, and 5 of the 5 that are clearly not zero have the right sign. The other methods' mean errors are PBE0-D3(BJ) 11.1% on 14, r²SCAN-D4 15.0% on 14, B2GP-PLYP-D3(BJ) 5.4% on 14, CCSD(T) 1.2% on 14.", "On 16 measured thresholds of dissociative ionisation (of halomethanes, three hydrides and three carbonyls), ωB97M-V is off by a mean of 0.25 eV (2.1%), which passes the limit of 3% that was set beforehand, as do its trends. It had no case like this one, so this counts as unchecked.", "Vertical affinities and the other thresholds have no check of their own."], "check_of_the_search": "120 of these molecules, of up to 25 atoms, were drawn at random and calculated again from other starts, with twice the search. Of 63 main-group ones, 59 kept their ionisation energies and adiabatic affinity within 0.05 eV (about 0.5% of an ionisation energy), and in 1 a value changed by over 0.2 eV or only one search found the ion. Of 57 with a transition metal, 54 kept their ionisation energies and adiabatic affinity within 0.05 eV (about 0.5% of an ionisation energy), and in none a value changed by over 0.2 eV or only one search found the ion.", "check_in_a_second_code": "Psi4 1.11 repeated ωB97M-V's single points for 56 small molecules drawn at random, from its own first guess and with no search for the electronic state. Of 99 adiabatic ionisation energies and affinities, 88 agree within 0.02 eV (about 0.2% of an ionisation energy, or 1% of an affinity), and 9 differ by over 0.1 eV. In 8 of those Psi4's total energies are the higher, as they would be if it stopped in a higher state. The median difference is 0.3 meV. ", "doubts": ["Some of these results are doubtful; see the notes after them."], "ionisation": {"vertical_ionisation_energy": {"eV": {"ωB97M-V": 13.26, "PBE0-D3(BJ)": 12.7, "r²SCAN-D4": 12.11, "B2GP-PLYP-D3(BJ)": 13.61, "CCSD(T)": 13.68}, "agreement": "They agree on its sign, and span 1.57 eV (12% of ωB97M-V's).", "of_which_eV": {"spin–orbit": 0.0}}, "adiabatic_ionisation_energy": {"the_ion_is": "rearranged", "eV": {"ωB97M-V": 10.96, "PBE0-D3(BJ)": 10.62, "r²SCAN-D4": 10.64, "B2GP-PLYP-D3(BJ)": 11.11, "CCSD(T)": 11.21}, "agreement": "They agree on its sign, and span 0.59 eV (5% of ωB97M-V's).", "of_which_eV": {"zero-point": 0.02, "spin–orbit": 0.0}}, "the_ion's_relaxation_from_the_neutral's_structure_in_ωB97M-V_eV": -2.32, "the_orbital_that_is_emptied_in_ωB97M-V": {"percent_on": {"F 2p": 35, "N 2p": 32, "C 2p": 25, "H 1s": 5}, "rms_radius_Å": 2.1, "without_that_electron_it_is_a": "doublet"}, "notes": ["TiF4(NCMe)⁺ has 1 stretched or broken Ti–F bond (4.10 Å) and 1 new F–C contact at a bonding distance (1.30 Å).", "A spectrum is unlikely to show the adiabatic value, since that form is so unlike the neutral, and a barrier may lie between them."]}, "attachment": {"vertical_electron_affinity": {"eV": {"ωB97M-V": 0.1, "PBE0-D3(BJ)": 0.34, "r²SCAN-D4": 0.37, "B2GP-PLYP-D3(BJ)": -0.04, "CCSD(T)": 0.02}, "agreement": "They leave its sign open, as one is within 0.05 eV of zero, and span 0.41 eV (410% of ωB97M-V's).", "of_which_eV": {"spin–orbit": 0.01}}, "adiabatic_electron_affinity": {"the_ion_is": "loosely held pieces", "eV": {"ωB97M-V": 1.75, "PBE0-D3(BJ)": 1.59, "r²SCAN-D4": 1.15, "B2GP-PLYP-D3(BJ)": 1.59, "CCSD(T)": 1.59}, "agreement": "They agree on its sign, and span 0.60 eV (34% of ωB97M-V's).", "of_which_eV": {"zero-point": 0.08, "spin–orbit": 0.0}}, "anion's_vertical_detachment_energy": {"the_ion_is": "loosely held pieces", "eV": {"ωB97M-V": 3.26, "PBE0-D3(BJ)": 3.11, "r²SCAN-D4": 2.56, "B2GP-PLYP-D3(BJ)": 3.08, "CCSD(T)": 3.13}, "agreement": "They agree on its sign, and span 0.70 eV (21% of ωB97M-V's).", "of_which_eV": {"spin–orbit": 0.0}}, "the_ion's_relaxation_from_the_neutral's_structure_in_ωB97M-V_eV": -1.58, "the_extra_electron's_orbital_in_the_relaxed_anion_in_ωB97M-V": {"percent_on": {"Ti 3d": 73, "F 2p": 14, "beyond the free atoms' filled and partly filled shells": 10}, "rms_radius_Å": 1.1, "without_that_electron_it_is_a": "singlet"}, "notes": ["TiF4(NCMe)⁻ has 1 stretched or broken Ti–N bond (6.02 Å). Without the long bond, its pieces are TiF4 (Hirshfeld charge -0.92) and C2H3N (Hirshfeld charge -0.07).", "A spectrum is unlikely to show the adiabatic value, since that form is so unlike the neutral, and a barrier may lie between them.", "In the search's def2-SVP, the lowest form with the neutral's bonds is a doublet 0.7 eV higher, which may not be a minimum."]}, "breaking": {"a_threshold_is": "The least energy that an electron has to bring, for two parts at rest in their lowest forms. An ion can appear later than that, since no barrier or rate of breaking is calculated, and attachment happens only at the molecule's resonances, which aren't calculated either. A negative threshold means that the step gives out energy. To break a bond into neutrals or an ion pair, an electron usually has to excite the molecule first, which can take several eV more than the energy given. Only the breaks that are listed were calculated, and another, such as one within a ligand or the loss of H2 or HX, may need less.", "breaks": [{"parts": [{"species": "TiF3(NCMe)", "name": "(acetonitrile)trifluorotitanium", "spins": {"TiF3(NCMe)": "doublet", "TiF3(NCMe)⁺": "singlet", "TiF3(NCMe)⁻": "singlet"}, "in_ωB97M-V_eV": {"adiabatic ionisation energy": 6.97, "adiabatic electron affinity, to TiF3(NCMe)⁻ (rearranged)": 2.02}, "notes": ["TiF3(NCMe)⁻ has 1 stretched or broken C–C bond (3.68 Å) and 1 new Ti–C contact at a bonding distance (2.09 Å).", "In ωB97M-V a singlet form of TiF3(NCMe)⁻ with no acetonitrile split lies 0.20 eV higher at 0 K, and gives an affinity of 1.82 eV."]}, {"species": "F", "name": "fluorine atom", "spins": {"F": "doublet", "F⁺": "triplet", "F⁻": "singlet"}, "in_ωB97M-V_eV": {"adiabatic ionisation energy": 17.43, "adiabatic electron affinity": 3.34}}], "thresholds": [{"bond dissociation energy at 0 K": "TiF4(NCMe) → TiF3(NCMe) + F", "eV": {"ωB97M-V": 5.24, "PBE0-D3(BJ)": 5.23, "r²SCAN-D4": 5.7, "B2GP-PLYP-D3(BJ)": 5.38, "CCSD(T)": 5.45}, "agreement": "They agree on its sign, and span 0.47 eV (9% of ωB97M-V's).", "of_which_eV": {"zero-point": -0.11, "spin–orbit": 0.0}}, {"dissociative ionisation": "e⁻ + TiF4(NCMe) → TiF3(NCMe)⁺ + F + 2 e⁻", "eV": {"ωB97M-V": 12.21, "PBE0-D3(BJ)": 12.06, "r²SCAN-D4": 12.21, "B2GP-PLYP-D3(BJ)": 12.19, "CCSD(T)": 12.31}, "agreement": "They agree on its sign, and span 0.25 eV (2% of ωB97M-V's).", "of_which_eV": {"zero-point": -0.06, "spin–orbit": 0.0}, "dissociation_energy_of_TiF4(NCMe)⁺_into_these_in_ωB97M-V_eV": 1.25}, {"dissociative ionisation": "e⁻ + TiF4(NCMe) → TiF3(NCMe) + F⁺ + 2 e⁻", "eV": {"ωB97M-V": 22.67, "PBE0-D3(BJ)": 22.66, "r²SCAN-D4": 23.23, "B2GP-PLYP-D3(BJ)": 22.75, "CCSD(T)": 22.78}, "agreement": "They agree on its sign, and span 0.57 eV (3% of ωB97M-V's).", "of_which_eV": {"zero-point": -0.11, "spin–orbit": 0.0}, "dissociation_energy_of_TiF4(NCMe)⁺_into_these_in_ωB97M-V_eV": 11.71}, {"dissociative attachment": "e⁻ + TiF4(NCMe) → TiF3(NCMe)⁻ (rearranged) + F", "eV": {"ωB97M-V": 3.22, "PBE0-D3(BJ)": 3.36, "r²SCAN-D4": 3.47, "B2GP-PLYP-D3(BJ)": 3.32, "CCSD(T)": 3.24}, "agreement": "They agree on its sign, and span 0.25 eV (8% of ωB97M-V's).", "of_which_eV": {"zero-point": -0.21, "spin–orbit": 0.0}, "dissociation_energy_of_TiF4(NCMe)⁻_into_these_in_ωB97M-V_eV": 4.97}, {"dissociative attachment": "e⁻ + TiF4(NCMe) → TiF3(NCMe) + F⁻", "eV": {"ωB97M-V": 1.9, "PBE0-D3(BJ)": 2.01, "r²SCAN-D4": 2.42, "B2GP-PLYP-D3(BJ)": 2.03, "CCSD(T)": 2.11}, "agreement": "They agree on its sign, and span 0.52 eV (27% of ωB97M-V's).", "of_which_eV": {"zero-point": -0.11, "spin–orbit": 0.0}, "dissociation_energy_of_TiF4(NCMe)⁻_into_these_in_ωB97M-V_eV": 3.65}, {"ion pair": "e⁻ + TiF4(NCMe) → TiF3(NCMe)⁺ + F⁻ + e⁻", "eV": {"ωB97M-V": 8.87, "PBE0-D3(BJ)": 8.84, "r²SCAN-D4": 8.92, "B2GP-PLYP-D3(BJ)": 8.84, "CCSD(T)": 8.96}, "agreement": "They agree on its sign, and span 0.12 eV (1% of ωB97M-V's).", "of_which_eV": {"zero-point": -0.06, "spin–orbit": 0.0}}]}, {"parts": [{"species": "TiF4", "name": "titanium tetrafluoride", "spins": {"TiF4": "singlet", "TiF4⁺": "doublet", "TiF4⁻": "doublet"}, "in_ωB97M-V_eV": {"adiabatic ionisation energy": 14.38, "adiabatic electron affinity": 1.76}}, {"species": "MeCN", "name": "acetonitrile", "spins": {"MeCN": "singlet", "MeCN⁺": "doublet"}, "in_ωB97M-V_eV": {"adiabatic ionisation energy": 11.86}, "notes": ["No form of MeCN⁻ was found that holds its electron and lies less than 1 eV above MeCN, in ωB97X-D3(BJ) and without zero-point energy."]}], "thresholds": [{"bond dissociation energy at 0 K": "TiF4(NCMe) → TiF4 + MeCN", "eV": {"ωB97M-V": 0.52, "PBE0-D3(BJ)": 0.5, "r²SCAN-D4": 0.53, "B2GP-PLYP-D3(BJ)": 0.55, "CCSD(T)": 0.58}, "agreement": "They agree on its sign, and span 0.08 eV (15% of ωB97M-V's).", "of_which_eV": {"zero-point": -0.05, "spin–orbit": 0.0}}, {"dissociative ionisation": "e⁻ + TiF4(NCMe) → TiF4⁺ + MeCN + 2 e⁻", "eV": {"ωB97M-V": 14.89, "PBE0-D3(BJ)": 14.81, "r²SCAN-D4": 14.85, "B2GP-PLYP-D3(BJ)": 14.96, "CCSD(T)": 15.04}, "agreement": "They agree on its sign, and span 0.23 eV (2% of ωB97M-V's).", "of_which_eV": {"zero-point": -0.09, "spin–orbit": 0.0}, "dissociation_energy_of_TiF4(NCMe)⁺_into_these_in_ωB97M-V_eV": 3.94}, {"dissociative ionisation": "e⁻ + TiF4(NCMe) → TiF4 + MeCN⁺ + 2 e⁻", "eV": {"ωB97M-V": 12.38, "PBE0-D3(BJ)": 12.28, "r²SCAN-D4": 12.21, "B2GP-PLYP-D3(BJ)": 12.61, "CCSD(T)": 12.72}, "agreement": "They agree on its sign, and span 0.51 eV (4% of ωB97M-V's).", "of_which_eV": {"zero-point": -0.19, "spin–orbit": 0.0}, "dissociation_energy_of_TiF4(NCMe)⁺_into_these_in_ωB97M-V_eV": 1.42}, {"dissociative attachment": "e⁻ + TiF4(NCMe) → TiF4⁻ + MeCN", "eV": {"ωB97M-V": -1.24, "PBE0-D3(BJ)": -1.07, "r²SCAN-D4": -0.62, "B2GP-PLYP-D3(BJ)": -1.08, "CCSD(T)": -1.07}, "agreement": "They agree on its sign, and span 0.62 eV (50% of ωB97M-V's).", "of_which_eV": {"zero-point": -0.11, "spin–orbit": 0.0}, "dissociation_energy_of_TiF4(NCMe)⁻_into_these_in_ωB97M-V_eV": 0.51}, {"ion pair": "e⁻ + TiF4(NCMe) → TiF4⁻ + MeCN⁺ + e⁻", "eV": {"ωB97M-V": 10.62, "PBE0-D3(BJ)": 10.72, "r²SCAN-D4": 11.06, "B2GP-PLYP-D3(BJ)": 10.98, "CCSD(T)": 11.07}, "agreement": "They agree on its sign, and span 0.45 eV (4% of ωB97M-V's).", "of_which_eV": {"zero-point": -0.25, "spin–orbit": 0.0}}]}], "notes": ["In ωB97M-V the lowest dissociative ionisation here is e⁻ + TiF4(NCMe) → TiF3(NCMe)⁺ + F + 2 e⁻, at 12.21 eV. It's the lowest in the other methods too.", "In ωB97M-V the lowest dissociative attachment here is e⁻ + TiF4(NCMe) → TiF4⁻ + MeCN, at -1.24 eV. It's the lowest in the other methods too."]}, "structures": [{"species": "TiF4(NCMe)", "spin": "singlet", "in_ωB97X-D3(BJ)": {"parts": [{"part": "Ti", "count": 1, "Hirshfeld_charge_e": 0.71}, {"part": "F", "count": 4, "distances_Å": {"Ti–F": 1.756}, "Hirshfeld_charge_e": -0.23}, {"part": "NCMe", "count": 1, "distances_Å": {"Ti–N": 2.343}, "Hirshfeld_charge_e": 0.23}], "angles_degrees": {"F–Ti–F": [99, 117, 118], "F–Ti–N": [81, 180]}, "zero_point_energy_eV": 1.553, "atoms_Å": "Ti 0.000 0.000 0.000; F 0.482 -1.631 0.438; F 0.399 -0.044 -1.717; F 1.078 0.900 1.067; F -1.705 -0.089 0.441; C -1.333 4.612 -1.173; C -0.945 3.248 -0.839; N -0.640 2.180 -0.575; H -0.937 5.296 -0.421; H -2.421 4.685 -1.196; H -0.930 4.875 -2.152"}}, {"species": "TiF4(NCMe)⁺", "spin": "doublet", "⟨S²⟩_in_ωB97M-V": 0.76, "starts_relaxed": {"by the learned potential": 26, "by DFT": 3}, "in_ωB97X-D3(BJ)": {"parts": [{"part": "Ti", "count": 1, "Hirshfeld_charge_e": 0.95, "Hirshfeld_spin": 0.04}, {"part": "F", "count": 3, "distances_Å": {"Ti–F": 1.71}, "Hirshfeld_charge_e": -0.14, "Hirshfeld_spin": 0.01}, {"part": "F", "count": 1, "distances_Å": {"Ti–F": 4.105}, "Hirshfeld_charge_e": 0.04, "Hirshfeld_spin": 0.04}, {"part": "NCMe", "count": 1, "distances_Å": {"Ti–N": 2.048}, "Hirshfeld_charge_e": 0.45, "Hirshfeld_spin": 0.89}], "angles_degrees": {"F–Ti–F": [96, 104, 113, 118], "F–Ti–N": [15, 103, 107, 108]}, "zero_point_energy_eV": 1.569, "atoms_Å": "Ti 0.000 0.000 0.000; F -0.930 -1.391 -0.356; F 1.402 0.135 -0.975; F 0.345 0.147 1.669; F -3.023 2.707 -0.615; C -1.206 3.751 -1.743; C -1.768 2.637 -0.944; N -1.109 1.627 -0.562; H -0.153 3.591 -1.970; H -1.338 4.672 -1.166; H -1.790 3.827 -2.665"}}, {"species": "TiF4(NCMe)⁻", "spin": "doublet", "⟨S²⟩_in_ωB97M-V": 0.75, "starts_relaxed": {"by the learned potential": 26, "by DFT": 4}, "in_ωB97X-D3(BJ)": {"parts": [{"part": "Ti", "count": 1, "Hirshfeld_charge_e": 0.47, "Hirshfeld_spin": 0.9}, {"part": "F", "count": 1, "distances_Å": {"Ti–F": 1.855}, "Hirshfeld_charge_e": -0.35, "Hirshfeld_spin": 0.02}, {"part": "F", "count": 3, "distances_Å": {"Ti–F": 1.867}, "Hirshfeld_charge_e": -0.35, "Hirshfeld_spin": 0.02}, {"part": "NCMe", "count": 1, "distances_Å": {"Ti–N": 6.019}, "Hirshfeld_charge_e": -0.07, "Hirshfeld_spin": 0.0}], "angles_degrees": {"F–Ti–F": [101, 102, 105, 119, 126], "F–Ti–N": [68, 69, 165]}, "zero_point_energy_eV": 1.47, "atoms_Å": "Ti 0.000 0.000 0.000; F -1.536 0.975 0.362; F 1.748 0.553 0.350; F 0.035 -0.187 -1.860; F -0.130 -1.527 1.069; C 2.314 -2.320 -0.950; C 3.239 -3.355 -1.400; N 3.969 -4.170 -1.756; H 1.643 -2.712 -0.184; H 2.858 -1.475 -0.526; H 1.714 -1.953 -1.785"}}], "notes_on_the_results": {"doubts": ["ωB97M-V is 0.44 eV from CCSD(T) for e⁻ + TiF4(NCMe) → TiF4⁻ + MeCN⁺ + e⁻ (and over 0.35 eV for the vertical ionisation energy), so the main value is unsure.", "CCSD(T) is unsure, since its triples move it by 0.70 eV for the anion's vertical detachment energy (and over 0.6 eV for 1 threshold)."]}, "run_times": ["ωB97X-D3(BJ) relaxations of a neutral species, with its vibrations, and its single points in four functionals and with spin–orbit coupling, and its ions at that structure, its Hartree–Fock orbitals and its dipole in small fields, in PySCF, 2 runs (10 to 11 atoms): 834 to 2,043 s each on 8 vCPUs (AMD EPYC).", "CCSD(T) in a quadruple-zeta basis, in PySCF, 13 runs (10 to 11 atoms): 288 to 7,500 s each on 32 vCPUs (AMD EPYC, Intel Xeon).", "search over the ions' shapes, conformers and spins, with the learned potential OrbMol-v2, 4 runs (5 to 11 atoms): 18 to 57 s each on 4 vCPUs (AMD EPYC, Intel Xeon).", "ωB97X-D3(BJ) relaxations of a cation, with its vibrations, and its single points in four functionals and with spin–orbit coupling, in PySCF, 2 runs (10 to 11 atoms): 495 to 2,013 s each on 8 vCPUs (AMD EPYC).", "ωB97X-D3(BJ) relaxations of an anion, with its vibrations, and its single points in four functionals and with spin–orbit coupling, in PySCF, 2 runs (10 to 11 atoms): 1,252 to 2,427 s each on 8 vCPUs (AMD EPYC).", "search over shapes, conformers and spins, with the learned potential OrbMol-v2 (10 atoms): 36 s on 4 vCPUs (AMD EPYC).", "ωB97X-D3(BJ) relaxations of an anion, with its vibrations, and its single points in four functionals and with spin–orbit coupling, in PySCF, 4 runs (1 to 10 atoms): 13 to 827 s each on 4 vCPUs (AMD EPYC).", "ωB97X-D3(BJ) relaxations of a neutral species, with its vibrations, and its single points in four functionals and with spin–orbit coupling, and its ions at that structure, its Hartree–Fock orbitals and its dipole in small fields, in PySCF, 3 runs (1 to 6 atoms): 14 to 667 s each on 4 vCPUs (AMD EPYC).", "CCSD(T) in a quadruple-zeta basis, in PySCF, 5 runs (1 to 6 atoms): 7 to 49 s each on 4 vCPUs (AMD EPYC, Intel Xeon).", "ωB97X-D3(BJ) relaxations of a cation, with its vibrations, and its single points in four functionals and with spin–orbit coupling, in PySCF, 3 runs (1 to 6 atoms): 10 to 515 s each on 4 vCPUs (AMD EPYC).", "CCSD(T) in a quadruple-zeta basis, in PySCF, 6 runs (5 atoms): 130 to 944 s each on 16 vCPUs (AMD EPYC, Intel Xeon).", "ωB97X-D3(BJ) relaxations of an anion, in PySCF (6 atoms): 135 s on 4 vCPUs (AMD EPYC)."]}